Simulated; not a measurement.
{"formula": "VCoIrAl", "space_group": "F-43m", "property": "relaxed structure and formation energy", "method": {"name": "r²SCAN", "program": "dft", "known_error": "On magnetic metals in our tests, it missed measured formation enthalpies by 0.08 eV per atom and volumes by 2% on average. Its competing phases and elements may have used any of our builds. Put on one zero, their energies agreed within 0.13 meV per atom in nine of ten, but about one magnetic run in fifty ended in another state."}, "notes": ["A learned potential took the relaxation's first steps, and DFT finished it. No distortion of lower symmetry was looked for, except any that an order of spins or orbitals brings, so the crystal may be unstable against one.", "The values with spin–orbit coupling rest on a further run, with no atom moved and the spins started along c. All the others leave it out.", "The hull is built from a list of measured and predicted phases of these elements, in the same method. Most of those were relaxed by a learned potential and then loosely by DFT, which in a few left the potential's cell as it was.", "In our tests the cohesive energies of 22 transition metals missed by 0.4 eV per atom on average, and a compound carries its elements' errors in proportion.", "The states at the Fermi level are averaged over about 0.1 eV.", "Our list of phases has no other structure of this formula, so none was compared.", "r²SCAN puts the magnetic metals Cr, Fe and Co too low in energy beside many of their compounds, so one that has been made can seem unstable, most of all where that element is among its competing phases. In our tests, the formation energies of CoSb, Co₂P, Zr₂Co, HfCo₂, FeGe, FeSi and Cr₃Si lay about 0.1 to 0.2 eV per atom above measured ones, but those of Pt's alloys with Cr or Fe (CrPt₃, FePt, FePt₃ and Fe₃Pt) lay about as far below.", "r²SCAN can give a metal moments that are too large, or that the real one lacks, and can choose the wrong order."], "values": {"formation_energy_eV_per_atom": -0.67, "energy_above_hull_meV_per_atom": 0, "cohesive_energy_eV_per_atom": 5.7, "band_gap_eV": 0.0, "states_at_fermi_level_per_eV_per_atom": 0.25, "unenhanced_sommerfeld_coefficient_mJ_per_K2_per_mol_of_atoms": 0.59, "density_g_per_cm3": 10.56, "volume_Å3_per_atom": 12.94, "magnetic_order": "ferromagnetic", "kind_of_order_is_decided_in_this_method": true, "net_moment_μB_per_formula_unit": 2.0, "formation_energy_with_spin_orbit_eV_per_atom": -0.665, "band_gap_with_spin_orbit_eV": 0.0, "states_at_fermi_level_with_spin_orbit_per_eV_per_atom": 0.26, "dimensions_of_bonding": 3, "is_polar": false, "nearest_neighbours_Å": {"Co–Al": 2.56, "V–Co": 2.56, "V–Ir": 2.56}, "neighbours": {"V": "4 Co at 2.56 Å, 4 Ir at 2.56 Å and 6 Al at 2.96 Å", "Co": "4 V at 2.56 Å, 4 Al at 2.56 Å and 6 Ir at 2.96 Å", "Ir": "4 V at 2.56 Å, 4 Al at 2.56 Å and 6 Co at 2.96 Å", "Al": "4 Co at 2.56 Å, 4 Ir at 2.56 Å and 6 V at 2.96 Å"}, "lowest_mixture_of_other_formulas": [{"formula": "CoIr5Al6", "space_group": "Cmmm", "share_of_atoms": 0.429, "formation_energy_eV_per_atom": -0.97, "structure_is_from": "Alexandria"}, {"formula": "V3Ir", "space_group": "Pm-3n", "share_of_atoms": 0.286, "formation_energy_eV_per_atom": -0.563, "structure_is_from": "the Materials Project"}, {"formula": "Co2VAl", "space_group": "Fm-3m", "share_of_atoms": 0.143, "formation_energy_eV_per_atom": -0.439, "structure_is_from": "the Materials Project"}, {"formula": "Co", "share_of_atoms": 0.143}], "energy_above_that_mixture_meV_per_atom": -30}, "structure": {"cell": {"a": 5.916}, "sites": [["V", "4a", 0, 0, 0], ["Co", "4c", 0.25, 0.25, 0.25], ["Ir", "4d", 0.75, 0.75, 0.75], ["Al", "4b", 0.5, 0.5, 0.5]], "relaxed_in": "r²SCAN", "before_relaxation": {"source": "a calculated one from the Open Quantum Materials Database", "space_group": "F-43m", "cell": {"a": 5.93}, "sites": [["V", "4a", 0, 0, 0], ["Co", "4c", 0.25, 0.25, 0.25], ["Ir", "4d", 0.75, 0.75, 0.75], ["Al", "4b", 0.5, 0.5, 0.5]]}}, "notes_on_the_results": {"notes": ["The formation energy is relative to bcc V, ferromagnetic fcc Co (lower in r²SCAN than its usual form), fcc Ir and fcc Al.", "It has no gap, as the valence and conduction bands overlap, by at least 0.58 eV.", "With spin–orbit coupling it has no gap, as the valence and conduction bands, of both spins together, overlap by at least 0.58 eV. Without it there is none, as they overlap by at least 0.58 eV. The two overlaps come from different k-points, so a change in them needn't all be the coupling's."]}, "run_times": {"relaxation_and_ground_state": ["The learned potential PET-OMat, first guess at the structure, which DFT may not use (4 atoms): 9 s on 4 vCPUs (AMD EPYC).", "r²SCAN single point, 7 runs: from 6 s (4 atoms, 6×6×6 k-mesh, spin-polarised) to 39 s (8 atoms, 864 k-points, spin-polarised) on 4 vCPUs (AMD EPYC), summing to 1.8 min.", "r²SCAN single point, 2 runs (16 atoms, 256 k-points, spin-polarised, light settings): 11 to 13 s each on 16 vCPUs (AMD EPYC).", "r²SCAN relaxation (4 atoms, 9×9×9 k-mesh, spin-polarised, 4 steps): 11 s on 4 vCPUs (AMD EPYC).", "r²SCAN relaxation, 2 runs (spin-polarised, 4 steps): 11 s (4 atoms, 16×16×16 k-mesh) and 13 s (8 atoms, 392 k-points) on 16 vCPUs (AMD EPYC).", "r²SCAN single point with band energies, 3 runs (4 atoms, 16×16×16 k-mesh, spin-polarised): from 18 s (bands at 6 k-points) to 19 s (bands at 145 k-points) on 4 vCPUs (AMD EPYC), summing to 55 s.", "r²SCAN single point with band energies (4 atoms, 16×16×16 k-mesh, bands at 413 k-points, spin-polarised): 13 s on 16 vCPUs (AMD EPYC).", "r²SCAN single point with density of states (4 atoms, 14×14×14 k-mesh, spin-polarised): 20 s on 4 vCPUs (AMD EPYC).", "r²SCAN+SOC single point with density of states (4 atoms, 14×14×14 k-mesh): 28 s on 16 vCPUs (AMD EPYC).", "r²SCAN+SOC single point with band energies (4 atoms, 14×14×14 k-mesh, bands at 12 k-points): 68 s on 4 vCPUs (AMD EPYC).", "Together these used 42 vCPU-minutes."]}}